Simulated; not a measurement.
{"formula": "MoSBr", "space_group": "F-43m", "property": "dielectric response", "method": {"name": "r²SCAN perturbation theory, at 0 K", "program": "dft", "known_error": "In our tests against measurements, in r²SCAN, electronic permittivities over 5, in transition metals' compounds, were typically 16% too high (12 crystals), and static ones under 20 in those compounds were 13% off (10, mostly measured at room temperature)."}, "notes": ["In our tests on crystals that have gaps under 1.5 eV and no Pb or Bi, the electronic permittivity was up to 40% off.", "The indices and the reflectance, at normal incidence, hold well below the gap and above the vibrations, and the polarisability is by Clausius and Mossotti's relation.", "Tensors have x along a and y in the plane of a and b, and a Born tensor is that of the atom at its site's listed position, with a row for each direction of the field.", "The listed frequencies are harmonic, at Γ and transverse, with each degenerate set given once. Stability away from Γ wasn't calculated.", "The static permittivity is for a cell that keeps its shape, so it leaves out any part from a piezoelectric strain."], "caution": "Some of these results are doubtful; see the notes after them.", "structure": {"cell": {"a": 10.027}, "sites": [["Mo", "16e", 0.0976, 0.0976, 0.0976], ["S", "16e", 0.8689, 0.8689, 0.8689], ["Br", "16e", 0.3718, 0.3718, 0.3718]], "relaxed_in": "r²SCAN", "starting_structure": "a calculated one from the Materials Project"}, "values": {"static_permittivity": 8.23, "electronic_permittivity": 7.53, "ionic_permittivity": 0.7, "refractive_index": 2.74, "principal_refractive_indices": [2.744, 2.744, 2.744], "birefringence": 0.0, "reflectance_below_the_gap": 0.217, "electronic_polarisability_Å3_per_formula_unit": 10.3, "static_permittivity_tensor": [[8.23, 0, 0], [0, 8.23, 0], [0, 0, 8.23]], "electronic_permittivity_tensor": [[7.53, 0, 0], [0, 7.53, 0], [0, 0, 7.53]], "born_charges_e": [{"site": "Mo", "mean": 0.96, "tensor": [[0.96, 0.45, 0.45], [0.45, 0.96, 0.45], [0.45, 0.45, 0.96]]}, {"site": "S", "mean": -0.06, "tensor": [[-0.06, -0.16, -0.16], [-0.16, -0.06, -0.16], [-0.16, -0.16, -0.06]]}, {"site": "Br", "mean": -0.9, "tensor": [[-0.9, 0.35, 0.35], [0.35, -0.9, 0.35], [0.35, 0.35, -0.9]]}], "infrared_active_frequencies_cm-1": [134, 161, 237, 335, 466], "permittivity_that_each_adds": [0.1, 0.48, 0.11, 0.0, 0.01], "other_optical_frequencies_cm-1": [109, 129, 142, 178, 209, 272, 365, 374, 446], "highest_polar_longitudinal_frequency_cm-1": 467}, "ground_state": {"method": "r²SCAN", "program": "dft", "energy_above_hull_meV_per_atom": 0, "magnetic_order": "none"}, "notes_on_the_results": {"notes": ["The k-mesh may be coarse for the vibrations. It wasn't refined further, since a small error in their forces would change the static permittivity by under 4%.", "The least direct gap is only 1.09 eV in r²SCAN, whose gaps are usually too narrow, so the electronic permittivity and the figures that grow with it may be too large. In our tests r²SCAN's ε∞ was 7% above measurement in GaAs, but 29% in Cu₂O, whose band edge has d states.", "Of the 0.70 that the ions add to the mean permittivity, 0.48 comes from the vibration at 161 cm⁻¹ (kinetic energy 77% Br and 17% Mo), 0.11 from that at 237 cm⁻¹ (84% Mo and 15% S) and 0.10 from that at 134 cm⁻¹ (82% Br and 12% Mo). The polar vibrations' mean frequency, weighted by what each adds and taken over inverse squares, is 164 cm⁻¹.", "The lowest optical vibration's kinetic energy is 39% Mo, 37% Br and 24% S, and the highest one's 74% S and 26% Mo.", "The remaining notes are on the crystal's structure and ground state.", "At its size, the gap in r²SCAN is typically 20 to 40% too narrow, by our tests, and can be under half the real one."]}, "run_times": {"this_property": ["r²SCAN DFPT Γ-point phonons, permittivity and Born charges with their ground state (12 atoms, 5×5×5 k-mesh, further k-points of its own for the field's response): 36 s on 16 vCPUs (AMD EPYC)."]}}